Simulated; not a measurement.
{"property": "capture of carriers at a defect's level", "host": "α-quartz SiO₂", "formula": "SiO2", "space_group": "P3_221", "defect": "an interstitial Fe", "symbol": "Fe_i", "level": "(-1/-2)", "method": "Every value is calculated by DFT, and not measured, in our plane-wave PAW DFT code. Each is under its method's name: the screened hybrid HSE06; DD-r²SCAN, which is r²SCAN with a share of 1/ε∞ = 0.417 of unscreened exact exchange; the middle-range hybrid HISS; or plain r²SCAN, whose gap is too narrow. The cell has 144 sites, on r²SCAN's lattice, with one mean-value k-point and smooth cutoffs centred on 510 eV (HSE06 and HISS) and 540 eV (DD-r²SCAN and r²SCAN). Each charge's start came from a search of many sites, shapes and spins in r²SCAN and HSE06. HSE06 relaxed those starts. To find two states that a downhill path joins, one charge's structure is then given the other charge and relaxed. Each method relaxed both states at those spins, and followed each along the line through the minima, with closed shells kept unpolarised. Lower electronic states were searched for at both minima's structures, and not at the other points. The points take a looser SCF tolerance than the default, which moved a test's energy by under 0.2 meV. Where the carrier leaves its orbital on the defect, the difference of the two curves is extended as a straight line. Levels have Kumagai and Oba's correction (Phys. Rev. B 89, 195205), and count from that method's own band edges. The ions beyond the cell are added, as a second vibration that a point charge displaces, to the relaxation energies, Huang–Rhys factors, light, barriers and cross-sections. Cross-sections follow Alkauskas, Yan and Van de Walle (Phys. Rev. B 90, 075202), on each method's anharmonic curves. All take HSE06's electron–phonon coupling with the bands within 26 meV of the edge, uncorrected for the cell's charge, and a point charge's Sommerfeld factor at HSE06's harmonic mean mass. That analysis is by our own code. There is no spin–orbit coupling, dispersion term, vibrational entropy or narrowing of the gap by vibrations.", "lab_check": {"result": "This kind missed most of the marks that were set before it was compared with measurements. Only its levels passed. The figures are HSE06's, mostly for Si, Ge and GaN, and no gate oxide or silicon nitride was checked.", "levels": "Passed in HSE06 and DD-r²SCAN, and missed in the other two. 55 of 57 were found, and missed by 0.13 eV on average (10% of the gap), and by up to 0.67. DD-r²SCAN's missed by 0.13, HISS's by 0.18 and r²SCAN's by 0.28. Differences within a host missed by 0.14 eV, which is 90% of their mean size, though those over 0.2 eV had the right sign in 93% of pairs. The only three in oxides (Ga₂O₃ and ZnO) were all about 0.4 eV too shallow (34 to 71% of their depth). HSE06's gaps of GaN and AlN are 8% too narrow, and the other hybrids' 5 to 16% too wide. Oxides' gaps may be further off.", "relaxation_energies": "Missed. 20 were too large by 0.17 eV on average (53% of the measured mean), as an offset and not a factor, and the other hybrids' were larger still. In GaN about 0.07 eV of that comes from how the measured ones are defined. Changes within a host were good to 28%, and those over 0.1 eV had the right sign in 96% of pairs. Ten phonon energies were 37% too low, largely as they leave out the ions beyond the cell.", "light": "Missed. All 16 energies were too low, by 0.45 eV on average (17%; DD-r²SCAN's missed by 12% and HISS's by 11%) and by up to 1.3 in ZnO, though changes over 0.2 eV within a host all had the right sign. Ten widths in GaN were within 11% on average, but their order was unreliable.", "cross_sections": "Missed badly. 30 of 44 got a value. The 16 that release under three times their relaxation energy were off by a median factor of 10, and by up to 10⁵. The other 14 were off by a median factor of about 6,000, and by up to 10¹⁰ or more, nearly all too low, as were all 7 at attractive centres.", "barriers": "Missed. The cross-sections' own had a value for only 11, which missed by 0.02 eV on average, or as much as their size. Of the 16 classical barriers on the curves, 8 were under 0.1 eV, and the rest were 0.12 to 2.3 eV. So a high barrier or a small cross-section here doesn't show that the real capture is slow."}, "known_error": "A random sample, of 69 levels of 25 defects, was repeated in HSE06 in a cell about twice as large, at one k-point. In gaps over 2 eV the levels moved by 0.3% of the gap on average, the relaxation energies by 1.5% of their mean and the barriers by 5% of theirs. In narrower gaps those were 1.3%, 7% and 27%, the last mostly in a few cases. Cross-sections typically moved under twofold, but at worst by over 10⁵ (in Ge). By the later, fuller set of those repeats, about one in nine distances between the minima, and one in seven Huang–Rhys factors, moved by 10% or more. Searching 26 crossings in all coordinates changed their barriers by about 20% of their mean, and lowered 5 by over 0.1 eV. In a small cell, VASP's HSE06 repeated 172 sums of the two relaxation energies to 0.3% of their mean in the wider gaps, and to 0.5% in the narrower. In one more it ended in another electronic state, and was 55% higher. A barrier that rests on an extended curve is rough. Searching 47 defects again, with three times the random moves, found a state that was over 0.1 eV lower at 5 of their 154 stable charges (3%), all in oxides.", "definitions": "Q is the mass-weighted distance along the straight line from the higher charge's minimum (x = 0) to the lower's (x = 1). A charge's relaxation energy is its energy at the other's structure above its own minimum. Its phonon energy is from the cell's curvature along Q about that minimum, and its Huang–Rhys factor counts the phonons in its relaxation. A barrier on the curves is the least classical energy at which the two states meet, with the carrier at its band's edge. Tunnelling or a crossing off the line can make a real activation energy far lower, and a repulsive centre's field adds to it. Marcus's is (released − λ)²/4λ, for the mean relaxation energy λ, where the two are within twofold. A capture is inverted if it releases more than the final charge's relaxation energy. Light's energies are vertical ones, between the level and that band's edge. They're given where they lie in the gap and both charges keep the carrier on the defect, and don't show that it glows. A width is at half height, for a Gaussian. It takes one vibration along the line for all those in the cell, and so is narrower than they would give wherever soft and stiff ones both take part. A cross-section is for direct capture by many phonons alone, into one final structure, and is the coefficient over √(3kT/m), with the density-of-states mass. It leaves out capture through excited or hydrogen-like states, other vibrations, Auger capture and light, so a real one can be far larger. The carrier is taken to be in its band, though many oxides trap holes by themselves. A host's atom between the sites, with an empty site beside it, has sometimes just swung aside by about 1 Å, with its bonds whole. A small v is a vacancy.", "notes_with_values_in_HSE06_unless_they_name_another_method": ["Some of these results are doubtful; see the notes after them."], "band_gap_eV": {"HSE06": 7.82, "DD-r²SCAN": 10.58, "HISS": 8.97, "r²SCAN": 6.61}, "level_above_valence_band_eV": {"HSE06": 7.15, "DD-r²SCAN": 9.46, "HISS": 8.14, "r²SCAN": 6.0}, "distance_between_the_minima_u½Å": {"HSE06": 11.68, "DD-r²SCAN": 12.24, "HISS": 12.28, "r²SCAN": 11.99}, "longest_move_of_an_atom_Å": {"HSE06": 0.79, "DD-r²SCAN": 0.85, "HISS": 0.85, "r²SCAN": 0.8}, "part_of_each_relaxation_energy_from_ions_beyond_the_cell_eV": 0.33, "states": [{"charge": -1, "net_spin_μB": 3, "structure_in_HSE06": "One O lies between the sites, with 2 Si at 1.62 to 1.63 Å. One O lies between the sites, with 2 Si at 1.62 to 1.65 Å. One Fe lies between the sites, with 2 O at 1.90 to 2.45 Å and 2 Si at 2.26 to 2.62 Å. A 2-fold site of O is empty, 1.09 Å from the O, 1.32 Å from the O and 5.09 Å from the Fe. A 2-fold site of O is empty, 5.93 Å from the O, 3.76 Å from the O and 1.19 Å from the Fe. The two empty sites are 4.97 Å apart. Of the host's other atoms, these have drawn apart: O–Si from 1.62 to 2.65 Å.", "relaxation_energy_eV": {"HSE06": 1.3, "DD-r²SCAN": 1.47, "HISS": 1.52, "r²SCAN": 1.16}, "phonon_energy_meV": {"HSE06": 31, "DD-r²SCAN": 32, "HISS": 31, "r²SCAN": 29}, "Huang_Rhys_factor": {"HSE06": 34.0, "DD-r²SCAN": 39.0, "HISS": 41.0, "r²SCAN": 31.0}}, {"charge": -2, "net_spin_μB": 2, "structure_in_HSE06": "One O lies between the sites, with 2 Si at 1.63 to 1.69 Å. One O lies between the sites, with 1 Si at 1.68 Å and 1 Fe at 1.85 Å. One Fe lies between the sites, with 2 O at 1.85 to 2.36 Å and 2 Si at 2.15 to 2.30 Å. A 2-fold site of O is empty, 1.42 Å from the O, 1.10 Å from the O and 1.90 Å from the Fe. A 2-fold site of O is empty, 3.31 Å from the O, 2.99 Å from the O and 1.32 Å from the Fe. The two empty sites are 2.62 Å apart.", "relaxation_is_a_rough_one_from_an_extended_curve_in": "HSE06, DD-r²SCAN, HISS and r²SCAN", "relaxation_energy_eV": {"HSE06": 2.76, "DD-r²SCAN": 2.65, "HISS": 3.03, "r²SCAN": 2.46}, "phonon_energy_meV": {"HSE06": 29, "DD-r²SCAN": 30, "HISS": 30, "r²SCAN": 28}, "Huang_Rhys_factor": {"HSE06": 87.0, "DD-r²SCAN": 79.0, "HISS": 92.0, "r²SCAN": 79.0}}], "electron_capture": {"reaction": "Fe_i(-1) + e⁻ → Fe_i(-2)", "centre": "repulsive", "energy_released_eV": {"HSE06": 0.67, "DD-r²SCAN": 1.12, "HISS": 0.83, "r²SCAN": 0.61}, "Marcus's_barrier_eV": {"DD-r²SCAN": 0.11, "HISS": 0.23}, "absorbed_light_that_frees_the_carrier_eV": {"HSE06": 1.97, "DD-r²SCAN": 2.6, "HISS": 2.36, "r²SCAN": 1.77}, "doubts_on_the_cross_section": "A point charge overstates the repulsion of so heavy or weakly screened a carrier.", "direct_multiphonon_cross_section_at_300_K_cm²": {"HSE06": "under 1e-24", "DD-r²SCAN": "under 1e-24", "HISS": "under 1e-24", "r²SCAN": "under 1e-24"}, "in_HSE06": {"coupling_eV_per_u½Å": 0.0049, "coupling_taken_at": "Fe_i(-2)", "Sommerfeld_factor_at_300_K": 3.5e-05}}, "hole_capture": {"reaction": "Fe_i(-2) + h⁺ → Fe_i(-1)", "centre": "attractive", "energy_released_eV": {"HSE06": 7.15, "DD-r²SCAN": 9.46, "HISS": 8.14, "r²SCAN": 6.0}, "barrier_on_the_curves_eV": {"HSE06": "over 2.5", "DD-r²SCAN": "over 2.5", "HISS": "over 2.5", "r²SCAN": "over 2.5"}, "Marcus's_barrier_eV": {"DD-r²SCAN": "over 2.5", "HISS": "over 2.5"}, "emitted_light_eV": {"HSE06": 5.85, "DD-r²SCAN": 7.98, "HISS": 6.62, "r²SCAN": 4.84}, "its_width_at_0_K_eV": {"HSE06": 0.5, "DD-r²SCAN": 0.5, "HISS": 0.5, "r²SCAN": 0.5}, "doubts_on_the_cross_section": "In HSE06 the capture releases over three times its relaxation energy, where one vibration gives far too little, and other routes usually take over. An attractive centre often captures much faster through its hydrogen-like states.", "direct_multiphonon_cross_section_at_300_K_cm²": {"HSE06": "under 1e-24", "DD-r²SCAN": "under 1e-24", "HISS": "under 1e-24", "r²SCAN": "under 1e-24"}, "in_HSE06": {"coupling_eV_per_u½Å": 0.0058, "coupling_taken_at": "Fe_i(-2)", "Sommerfeld_factor_at_300_K": 130.0}}, "agreement_between_methods": {"the_level_lies": {"in the gap's upper half": "HSE06, DD-r²SCAN, HISS and r²SCAN"}, "the_lower_barrier_on_the_curves_is": {"the electron's": "HSE06, DD-r²SCAN, HISS and r²SCAN"}, "the_electron's_capture_is": {"not inverted": "HSE06, DD-r²SCAN, HISS and r²SCAN"}, "the_hole's_capture_is": {"inverted": "HSE06, DD-r²SCAN, HISS and r²SCAN"}, "range_of_λ_among_the_hybrids_as_percent_of_its_mean": 12}, "atoms_in_HSE06": {"orbital_that_takes_the_carrier": "By Löwdin's projections at x = 0.43 and one k-point, which can make like atoms differ, it has 81% on Fe1 (mostly d) and 8% on Si4 (mostly p), and 0% on the half of the atoms that is furthest from the defect.", "bonds_and_near_distances_that_change_most_Å_from_-1_to_-2": ["Si3–O3 1.588 → 2.674", "O3–Si1 2.648 → 1.684", "Si3–Fe1 2.619 → 2.155", "O1–Si1 1.631 → 1.789", "O5–Fe1 2.445 → 2.362", "Si1–O6 1.618 → 1.697"], "columns": "atom | place at x = 0, in Å from the defect's middle | move to x = 1, in Å | moments at x = 0 and 1, in μB | Bader charges likewise", "nearest_atoms": ["Fe1 | 2.46 0.54 1.71 | -0.70 0.06 -0.06 | 2.88 2.19 | 0.49 0.37", "O1 | -2.07 0.48 -2.12 | 0.21 0.00 0.50 | 0.00 0.00 | -1.67 -1.64", "O2 | -0.95 -0.40 -0.19 | 0.41 -0.14 0.16 | 0.00 -0.01 | -1.67 -1.67", "Si1 | -1.10 1.03 -0.93 | 0.48 0.06 0.44 | 0.00 0.00 | 3.33 3.33", "Si2 | -1.88 -1.01 -2.70 | 0.13 0.12 0.33 | 0.00 0.00 | 3.34 3.33", "Si3 | 0.28 -0.64 0.88 | 0.24 -0.43 0.22 | -0.01 -0.10 | 3.29 2.50", "Si4 | 3.32 -1.13 2.98 | -0.21 0.28 -0.15 | 0.00 -0.07 | 2.14 2.07", "O3 | 0.75 0.87 0.96 | -0.17 0.69 -0.35 | 0.05 0.03 | -1.59 -1.48", "O4 | 1.07 -1.85 0.13 | -0.09 -0.64 0.31 | 0.00 -0.02 | -1.70 -1.69", "O5 | 2.18 2.89 2.34 | 0.03 -0.05 -0.05 | 0.02 0.00 | -1.68 -1.68", "O6 | -1.85 2.17 -0.05 | 0.12 0.07 0.13 | 0.00 0.00 | -1.68 -1.67"]}, "curves_in_HSE06": {"columns": "x | Q in u½Å | the cell's energy in eV above its own minimum, of Fe_i(-1) | of Fe_i(-2). Brackets mark a point that the curve leaves out, as one charge's electrons are changing their state there or before it, and a dash one that wasn't obtained.", "points": ["-0.33 | -3.89 | 2.610 | (4.481)", "-0.25 | -2.97 | 1.419 | (3.300)", "-0.18 | -2.05 | 0.618 | (2.506)", "-0.12 | -1.42 | 0.275 | (2.167)", "0.00 | 0.00 | 0.000 | (1.892)", "0.14 | 1.67 | 0.231 | (2.064)", "0.29 | 3.34 | 0.641 | 2.085", "0.43 | 5.01 | 0.916 | 1.851", "0.57 | 6.67 | 0.922 | 1.382", "0.71 | 8.34 | 0.802 | 0.780", "0.86 | 10.01 | 0.751 | 0.237", "1.00 | 11.68 | 0.969 | 0.000", "1.11 | 13.02 | 1.458 | 0.199", "1.20 | 13.97 | 2.022 | 0.618", "1.29 | 15.05 | 2.918 | 1.413", "1.38 | 16.16 | 4.155 | 2.604"]}, "host_crystal": {"primitive_cell_Å": ["4.9192 0.0000 0.0000", "-2.4596 4.2602 0.0000", "0.0000 0.0000 5.4160"], "supercell_matrix": [[-2, 1, 0], [-2, -3, 0], [2, 1, 2]], "nearest_image_Å": 13, "means_over_directions_in_r²SCAN": {"optical_permittivity": 2.4, "static_permittivity": 4.5, "mean_longitudinal_optical_phonon_meV": 124}, "masses_of_one_band_and_valley_in_HSE06": {"electron": {"density_of_states": 0.49, "harmonic_mean": 0.49}, "hole": {"density_of_states": 4.2, "harmonic_mean": 3.0}}}, "notes_on_the_results": {"notes_with_values_in_HSE06_unless_they_name_another_method": ["This Fe_i(-2) lies 0.45 eV above the lowest that was found at that charge, and so is metastable. The level between the two charges' lowest states is at 6.70 eV from the valence band's edge.", "In HSE06, DD-r²SCAN, HISS and r²SCAN a curve has a hump between the minima, so the straight line is a poor path, and its barriers, phonon energies and cross-sections may be far off.", "In DD-r²SCAN and r²SCAN the carrier changes its orbital on the defect between the minima. The curves keep to one orbital, so barriers beyond that change are less sure.", "In DD-r²SCAN a second electron changes its orbital between the two states, so a real capture probably passes through an excited state.", "A level that involves a strongly relaxed state can depend on the cell. "]}, "run_times": ["HSE06 relaxation and search for lower electronic states in our DFT code, 4 runs (145 atoms): 32 to 60 s each on one H200.", "HSE06 in our DFT code: both charges' relaxations, the points of both curves, and the searches for lower electronic states (145 atoms): 260 s on one H200.", "HSE06 relaxation of the perfect supercell, and band edges in the primitive cell, in our DFT code (144 atoms): 15 s on one H200.", "HSE06 electron–phonon couplings with the band edges in our DFT code (145 atoms): 90 s on one H200.", "DD-r²SCAN in our DFT code: both charges' relaxations, the points of both curves, and the searches for lower electronic states (145 atoms): 494 s on one H200.", "DD-r²SCAN relaxation of the perfect supercell, and band edges in the primitive cell, in our DFT code (144 atoms): 14 s on one H200.", "HISS in our DFT code: both charges' relaxations, the points of both curves, and the searches for lower electronic states (145 atoms): 326 s on one H200.", "HISS relaxation of the perfect supercell, and band edges in the primitive cell, in our DFT code (144 atoms): 24 s on one H200.", "r²SCAN in our DFT code: both charges' relaxations, the points of both curves, and the searches for lower electronic states (145 atoms): 877 s on 32 vCPUs (AMD EPYC).", "r²SCAN relaxation of the perfect supercell, and band edges in the primitive cell, in our DFT code (144 atoms): 10 s on 32 vCPUs (AMD EPYC)."]}